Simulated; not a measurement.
{"formula": "LiCa2InCl6", "space_group": "R3", "property": "band gap", "method": {"name": "HSE06, without phonons or spin–orbit coupling, but for the values that name the coupling", "program": "dft"}, "notes": ["HSE06's band edges were sought on its k-mesh, at points where the ground state's bands lie at or near their edges, and where its own levels pointed to a narrower gap. So a place that symmetry doesn't fix is usually taken from those bands, and is only rough.", "Coordinates of k are in the reciprocal axes of the conventional cell."], "structure": {"cell": {"a": 7.021, "c": 18.617}, "sites": [["Li", "3a", 0, 0, 0], ["Ca", "3a", 0, 0, 0.1952], ["Ca", "3a", 0, 0, 0.6792], ["In", "3a", 0, 0, 0.4655], ["Cl", "9b", 0.0037, 0.3392, 0.2662], ["Cl", "9b", 0.0908, 0.7375, 0.7605]], "relaxed_in": "r²SCAN+rVV10", "starting_structure": "a calculated one from the Alexandria database"}, "values": {"band_gap_eV": 4.28, "gap_type": "indirect", "valence_top_at": "near k = (0.14, 0.14, 1.5)", "conduction_bottom_at": "zone-boundary point k = (0, 0, 1.5)", "least_direct_gap_eV": 4.32, "least_direct_gap_at": "zone-boundary point k = (0, 0, 1.5)", "band_gap_with_spin_orbit_eV": 4.25}, "ground_state": {"method": "r²SCAN+rVV10", "program": "dft", "energy_above_hull_meV_per_atom": 57, "band_gap_eV": 3.66, "magnetic_order": "none"}, "notes_on_the_results": {"notes": ["At their nearest, the two edges' k-points lie 0.25 Å⁻¹ apart.", "The gap with spin–orbit coupling is HSE06's, less the 0.03 eV that the coupling takes from the gap in r²SCAN on this structure."], "on_the_method": {"known_error": "In our tests on ten ionic halides to which it gave 4 to 6 eV, HSE06 was 1.1 to 2.6 eV narrower than the measured band gap."}}, "run_times": {"this_property": ["HSE06 single point with band energies (10 atoms, 25 k-points, bands at 4 k-points): 20 s on 16 vCPUs (AMD EPYC).", "r²SCAN single point, 2 runs (10 atoms): 6 s (50 k-points) and 19 s (162 k-points) on 4 vCPUs (Intel Xeon).", "r²SCAN single point with band energies, 2 runs (10 atoms, 50 k-points): 13 s (bands at 41 k-points) and 14 s (bands at 18 k-points) on 4 vCPUs (Intel Xeon).", "r²SCAN+SOC single point with band energies (10 atoms, 50 k-points, with a search for the band edges over many further k-points): 23 s on 16 vCPUs (Intel Xeon).", "Together these used 15 vCPU-minutes.", "Of these, the runs added for a study of the band edges with spin–orbit coupling (methods run: r²SCAN, r²SCAN+SOC) used 9.6 vCPU-minutes.", "A calculation may also rest on runs that weren't added for it."]}}